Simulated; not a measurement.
{"formula": "MoSe2", "space_group": "P6_3/mmc", "property": "point defect", "of": {"defect": "N on Se's site"}, "method": {"name": "r²SCAN+rVV10 supercell at one k-point, searched from several starting structures in PBEsol, corrected for its size, and set against HSE06's band edges", "program": "VASP 6.6.1, with our DFT code for the band edges and the permittivity, and pydefect 0.10.1 for the correction", "known_error": "Twenty-four acceptors' levels were 0.26 eV from measured ones on average, and mostly too deep; formation energies were 0.5 eV off for Schottky and Frenkel pairs, nearly all in halides, and a like calculation of neutral oxygen vacancies was 0.8 eV off."}, "notes": ["Charges from +1 to −1 were calculated, in a supercell of 54 atoms whose images lie 9.9 Å apart. There, at one mean-value k-point, away from Γ, VASP relaxed six defect structures with PBEsol, and then, with r²SCAN+rVV10, the best at each charge that the defect held. A relaxation stops, often at its first step in the second functional, once it is predicted to gain under 4 meV more in the first or 8 meV in the second, and that gain is counted. One that runs out of steps may have up to 50 meV left. The size correction (after Kumagai and Oba) uses a static permittivity of 6.5 to 16.3 by axis.", "N₂ is taken as no richer than at 1000 K and 1 bar, and all else is at 0 K.", "Only the nearest neighbours are listed, so longer bonds may be left out.", "The remaining notes are on the crystal's structure and ground state.", "A real form can lie above another if it is made at high pressure or temperature. DFT can also misrank two forms, as r²SCAN puts rutile above anatase, and hcp Co above bcc."], "caution": "Some of these results are doubtful; see the notes after them.", "structure": {"cell": {"a": 3.309, "c": 13.224}, "sites": [["Mo", "2b", 0, 0, 0.25], ["Se", "4f", "1/3", "2/3", 0.1248]], "relaxed_in": "r²SCAN+rVV10", "starting_structure": "a calculated one from the Materials Project"}, "values": {"host_band_gap_eV": 1.48, "stable_charges": [0, -1], "transition_levels": [{"charges": "0/-1", "above_valence_band_eV": 0.39, "below_conduction_band_eV": 1.08}], "formation_energy_with_fermi_level_at_valence_band_top_eV": {"0": 1.54, "-1": 1.93}, "formation_energy_with_fermi_level_in_mid_gap_eV": 1.2, "growth_for_these_energies": {"favours_the_defect": "most", "chemical_potentials_from_elements_at_0_K_eV": {"N": -1.03, "Se": -1.01}, "in_equilibrium_with": ["N₂ gas at 1000 K and 1 bar", "solid Mo₅N₆ (structure by analogy)"]}, "unpaired_electrons": {"0": 1, "-1": 0}}, "ground_state": {"method": "r²SCAN+rVV10", "program": "our DFT code", "energy_above_hull_meV_per_atom": 6, "magnetic_order": "none"}, "notes_on_the_results": {"notes": ["The perfect crystal gains by a distortion that a defect or a carrier set off in another calculation, so it is probably unstable at 0 K, and these numbers are for the undistorted form.", "Aligned by the mean electrostatic potential, HSE06's valence-band top lies 0.22 eV below r²SCAN+rVV10's, and its conduction-band bottom 0.20 eV above r²SCAN+rVV10's, whose gap is 1.05 eV with the supercell's settings. Unless it is said below, a deep level stays put while those edges move, so its depth changes by that edge's shift.", "At a charge of 0 the hole has a wide orbital made of the band's own states, so that hole's energy is counted from the valence-band top, and moves with it from r²SCAN to HSE06.", "At a charge of −1, it has 3 Mo at 2.00 Å, where Se had 3 Mo at 2.53 Å, and lies 0.7 Å off the site. At a charge of 0, with one unpaired electron and 60% of the atoms' spin on two Mo and one N, it has 3 Mo at 2.00 Å, where Se had 3 Mo at 2.53 Å, and lies 0.7 Å off the site.", "The following capture's numbers are only for information, and aren't settled, since a carrier has a wide orbital, which so small a cell confines. At a charge of 0 the defect can capture an electron from the conduction-band bottom, which frees 1.09 eV. The atoms then move, by 0.6 amu^½ Å in mass-weighted distance, and give 0.03 eV to phonons, so the emission peaks at 1.05 eV. They relax too little within the cell for the phonons' energy to be told from noise, but by a classical estimate the band is 0.10 eV wide at half its height at 300 K. As it came, that energy is 46 meV, for a Huang–Rhys factor of 0.7, which is only for information. The two states' parabolas cross 8.6 eV up, which is the classical barrier to capture without light. Any error in HSE06's gap passes into these energies.", "These further numbers aren't settled. At a charge of 0 the search for a trapped hole found one that is bound by 0.55 eV, but only 16% of it lies on its leading atom. The distortion that traps the hole costs 0.07 eV, so that its light would peak at 0.85 eV.", "With the Fermi level at the valence-band top, the formation energy is 1.58 eV at a charge of +1. By these runs that charge is never stable, and in a larger cell the defect may not keep it.", "The remaining notes are on the crystal's structure and ground state.", "The crystal lies 6 meV per atom above another structure of this formula, one from the Materials Project in space group R3m.", "At its size, the gap in r²SCAN+rVV10 is typically 20 to 40% too narrow, by our tests, and can be under half the real one."]}, "run_times": {"this_property": ["Our DFT code, r²SCAN single point, 2 runs (6 atoms): 4 s (98 k-points) and 5 s (363 k-points) on 4 vCPUs (Intel Xeon).", "Our DFT code, r²SCAN single point with band energies, 4 runs (6 atoms): from 3 s (98 k-points, bands at 22 k-points) to 7 s (98 k-points, bands at 70 k-points) on 4 vCPUs, summing to 19 s.", "Our DFT code, HSE06 single point with band energies (6 atoms, 128 k-points, bands at 3 k-points): 32 s on 16 vCPUs (AMD EPYC).", "Our DFT code, r²SCAN DFPT Γ-point phonons, permittivity and Born charges with their ground state (6 atoms, 128 k-points, 128-point k-mesh for the density and further k-points of its own for the field's response): 53 s on 4 vCPUs (AMD EPYC).", "pydefect, finite-size charge corrections, 12 runs: 2 to 3 s each on 4 vCPUs, summing to 26 s.", "Its runs, timed or not, include those on the perfect crystal, and any on an element, but not those behind its hull of competing phases."]}}